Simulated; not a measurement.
{"material": "amorphous C₆₅B₂₈H₇ at 1.862 g/cm³", "nominal_atomic_percent": {"B": 28.0, "C": 65.0, "H": 7.0}, "how_its_cells_were_made": "Learned potentials (NEPs) cooled 6 melts of about 105 atoms (starting temperature 3800 to 4000 K) at 8.3 to 140 K/ps, at the stated density. Of several coolings of each, the amorphous one of lowest energy was annealed by the learned potential PET-MAD. The amorphous ones were 4 from NEP89. VASP, in r²SCAN+rVV10 without spin, then relaxed each glass's atoms at 0 K. Springs hindered gas molecules from forming while it was hot. The density is an input. So fast a quench leaves far more dangling bonds than a real film has, and the composition may really crystallise or unmix.", "cell": "Number 1 of 4. One cell's values scatter about the glass's.", "atoms_in_the_cell": {"B": 29, "C": 67, "H": 7}, "structure": {"method": "A learned potential's quench, last relaxed in r²SCAN+rVV10 by our DFT code.", "cubic_cell_side_angstrom": 10.012, "positions_angstrom": {"B": [[4.23, 9.31, 4.53], [0.45, 8.96, 5.71], [0.25, 5.57, 6.46], [5.85, 5.99, 8.47], [8.56, 8.05, 9.27], [0.04, 3.71, 9.78], [7.95, 7.03, 1.54], [7.36, 3.76, 8.01], [8.09, 2.52, 0.94], [7.27, 8.86, 8.23], [6.41, 8.47, 3.65], [9.7, 1.4, 4.31], [2.08, 8.13, 3.35], [2.93, 4.77, 5.44], [3.89, 5.37, 3.3], [5.49, 5.76, 1.13], [9.87, 0.13, 0.03], [4.35, 4.21, 8.12], [4.8, 8.91, 1.83], [0.73, 8.42, 8.05], [9.3, 2.48, 6.53], [1.89, 0.9, 4.91], [8.04, 4.79, 6.6], [8.65, 8.97, 2.16], [0.96, 8.63, 0.7], [8.91, 3.56, 3.22], [3.47, 8.3, 8.02], [8.54, 6.74, 3.39], [8.16, 6.54, 8.49]], "C": [[9.03, 0.16, 1.37], [7.45, 7.23, 0.06], [4.28, 3.83, 3.19], [5.22, 9.57, 3.2], [6.88, 1.13, 6.49], [0.91, 4.76, 7.6], [6.92, 1.12, 7.92], [2.06, 8.23, 7.36], [5.91, 1.38, 0.67], [9.58, 5.14, 5.12], [9.52, 8.18, 6.82], [7.46, 2.28, 8.72], [6.2, 6.53, 9.89], [4.25, 7.54, 2.08], [4.68, 9.29, 0.32], [5.59, 6.84, 7.13], [5.96, 7.8, 4.99], [0.04, 8.61, 9.46], [8.82, 4.52, 2.01], [2.87, 8.01, 2.01], [8.45, 6.01, 4.7], [3.99, 1.51, 3.92], [0.15, 2.7, 5.25], [5.87, 4.3, 8.55], [4.66, 6.28, 2.33], [8.99, 3.77, 0.88], [5.98, 3.7, 9.91], [1.6, 2.39, 5.14], [2.29, 4.5, 7.82], [9.05, 6.01, 2.09], [3.3, 0.48, 4.6], [3.36, 4.64, 6.92], [8.66, 1.45, 1.91], [5.73, 0.19, 9.94], [6.45, 0.02, 8.66], [2.52, 2.96, 9.78], [3.02, 3.87, 8.91], [0.26, 9.16, 2.07], [4.64, 7.89, 6.99], [4.98, 1.02, 3.0], [3.66, 2.89, 4.03], [2.6, 3.32, 4.9], [0.51, 0.04, 4.52], [8.91, 1.99, 3.14], [7.74, 8.0, 2.87], [4.81, 8.39, 5.6], [7.18, 2.28, 5.8], [8.26, 7.94, 7.63], [8.55, 5.07, 8.11], [0.89, 1.2, 9.7], [5.31, 1.86, 1.92], [6.77, 2.44, 0.05], [0.4, 7.09, 6.54], [2.51, 8.45, 0.7], [6.37, 6.76, 5.88], [3.59, 8.68, 9.63], [7.94, 3.28, 6.52], [0.89, 9.2, 3.33], [7.46, 5.9, 5.68], [1.57, 7.82, 5.89], [2.34, 7.24, 4.64], [1.12, 2.55, 9.81], [2.94, 5.97, 4.48], [5.43, 4.22, 1.04], [9.92, 4.54, 8.51], [5.06, 3.31, 2.09], [9.68, 3.93, 4.51]], "H": [[3.2, 2.34, 0.35], [9.62, 1.61, 7.28], [8.53, 2.04, 8.82], [1.78, 0.69, 9.31], [9.96, 6.35, 1.59], [6.39, 0.3, 6.01], [6.86, 2.39, 4.76]]}}, "density": {"method": "It's an input.", "g_per_cm3": 1.86}, "pressure": {"method": "The static pressure at that density, in r²SCAN+rVV10 by our DFT code.", "known_error": "It was within 1.5 GPa of VASP's in 19 films. It depends on the quench, and isn't a prediction of a deposited film's stress.", "gpa": -3.1}, "thermal_conductivity": {"method": "Calculated by the harmonic theory of Allen and Feldman, in r²SCAN+rVV10 without spin, by our plane-wave PAW DFT code. That relaxed the cell's atoms again at its volume, to 0.003 eV/Å, and found its force constants by perturbation theory, at 500 eV and the k-point (¼, ¼, ¼). They were interpolated to 4×4×4 wavevectors. The long-ranged forces of the Born charges are left out in this cell, where the filled and empty levels at that k-point, which may be a defect's, lie within 0.5 eV, and the levels there are smeared by 0.05 eV. A mode's diffusivity sums its couplings to the others by the heat flux, and we gave that sum's delta function a Gaussian's standard deviation of 2.4 meV, which is four spacings of the lower half of the modes. The modes have Bose–Einstein statistics, and the structure is frozen at every temperature. Anharmonicity, the long free paths of sound waves, any electrons' heat and a film's interfaces are left out.", "known_error": "It failed its check, and can read far too low. For 17 films of silicon nitride, silicon and carbon at room temperature, it gave a median 0.7 of the measured value, and 0.4 to 1.0 for eight in ten. It told them apart no better than one constant does. Hydrogenated silicon came out at a third of the measured value, and a bulk diamond-like carbon at under a tenth. Three carbon films read 0.8 to 1.5 at room temperature, and 0.4 to 0.9 at 100 K.", "at_300_k_w_per_m_k": 1.4, "along_x_y_and_z_at_300_k_w_per_m_k": [1.11, 1.54, 1.54], "by_temperature_w_per_m_k": {"100 K": 0.4, "150 K": 0.694, "200 K": 0.97, "250 K": 1.21, "300 K": 1.4, "400 K": 1.68, "500 K": 1.85, "600 K": 1.97}}, "notes_on_the_results": {"remarks": ["2 of the 6 melts ended with crystallites or stacked layers, and are left out."]}, "run_times": ["r²SCAN+rVV10 relaxation, perturbation theory and Allen–Feldman sums in our DFT code (103 atoms): 414 s on 16 vCPUs (AMD EPYC)."]}